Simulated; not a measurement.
{"formula": "CsIOF4", "space_group": "Pnma", "property": "dielectric response", "method": {"name": "r²SCAN perturbation theory, at 0 K", "program": "dft", "known_error": "In our tests against measurements, in r²SCAN, electronic permittivities of main-group and closed-shell compounds were typically 4% too high (65 crystals), and static ones under 20 were 4% off (85, mostly measured at room temperature)."}, "notes": ["The indices and the reflectance, at normal incidence, hold well below the gap and above the vibrations, and the polarisability is by Clausius and Mossotti's relation. A single permittivity is a mean over directions, and the single index and the reflectance follow from the mean electronic permittivity. The principal indices are listed lowest first, and the birefringence is their spread.", "Tensors have x along a and y in the plane of a and b, and a Born tensor is that of the atom at its site's listed position, with a row for each direction of the field. An element's sites are numbered in the structure's order.", "The listed frequencies are harmonic, at Γ and transverse, with each degenerate set given once. Stability away from Γ wasn't calculated.", "The values leave out spin–orbit coupling.", "The remaining notes are on the crystal's structure and ground state.", "The gap of a halide in r²SCAN is typically 25 to 35% too narrow, by our tests.", "With spin–orbit coupling a gap in r²SCAN is usually too narrow, so it needn't be nearer the real one than the gap without."], "caution": "Some of these results are doubtful; see the notes after them.", "values": {"static_permittivity": 5.4, "electronic_permittivity": 2.23, "ionic_permittivity": 3.17, "refractive_index": 1.49, "principal_refractive_indices": [1.479, 1.501, 1.502], "birefringence": 0.023, "reflectance_below_the_gap": 0.039, "electronic_polarisability_Å3_per_formula_unit": 10.0, "static_permittivity_tensor": [[5.29, 0, 0], [0, 5.37, 0], [0, 0, 5.55]], "electronic_permittivity_tensor": [[2.19, 0, 0], [0, 2.25, 0], [0, 0, 2.26]], "born_charges_e": [{"site": "Cs", "mean": 1.34, "tensor": [[1.25, 0, -0.06], [0, 1.4, 0], [0.06, 0, 1.38]]}, {"site": "I", "mean": 3.9, "tensor": [[3.39, 0, 0.81], [0, 4.25, 0], [0.7, 0, 4.05]]}, {"site": "O", "mean": -1.02, "tensor": [[-1.17, 0, -0.23], [0, -0.88, 0], [-0.21, 0, -1.02]]}, {"site": "F1", "mean": -1.08, "tensor": [[-0.91, -0.3, -0.27], [-0.42, -1.21, -0.56], [-0.39, -0.64, -1.11]]}, {"site": "F2", "mean": -1.03, "tensor": [[-0.83, -0.54, 0.36], [-0.42, -1.17, 0.66], [0.2, 0.55, -1.09]]}], "infrared_active_frequencies_cm-1": [34, 49, 51, 60, 63, 66, 67, 73, 85, 90, 102, 135, 146, 148, 189, 205, 211, 263, 270, 356, 357, 357, 442, 466, 467, 468, 509, 518, 889, 890], "permittivity_that_each_adds": [0.02, 0.02, 0.38, 0.35, 0.44, 0.67, 0.01, 0.06, 0.01, 0.26, 0.02, 0.0, 0.01, 0.01, 0.0, 0.0, 0.0, 0.16, 0.07, 0.03, 0.0, 0.02, 0.05, 0.06, 0.22, 0.25, 0.0, 0.04, 0.01, 0.01], "other_optical_frequencies_cm-1": [18, 19, 30, 37, 41, 46, 51, 51, 52, 53, 55, 59, 67, 68, 71, 74, 74, 77, 86, 88, 88, 101, 133, 136, 138, 146, 148, 189, 203, 204, 205, 209, 263, 279, 354, 355, 358, 358, 359, 412, 413, 442, 460, 461, 472, 480, 509, 519, 533, 891, 893], "highest_polar_longitudinal_frequency_cm-1": 900}, "structure": {"cell": {"a": 6.166, "b": 6.057, "c": 15.399}, "sites": [["Cs", "4c", 0.2147, 0.25, 0.102], ["I", "4c", 0.2278, 0.25, 0.8378], ["O", "4c", 0.4877, 0.25, 0.6012], ["F", "8d", 0.098, 0.0162, 0.7613], ["F", "8d", 0.1529, 0.5207, 0.4159]], "relaxed_in": "r²SCAN", "starting_structure": "a measured one from the Crystallography Open Database"}, "ground_state": {"method": "r²SCAN", "program": "dft", "energy_above_hull_meV_per_atom": 0, "magnetic_order": "none"}, "notes_on_the_results": {"notes": ["Of the 3.17 that the ions add to the mean permittivity, 0.67 comes from the vibration at 66 cm⁻¹ (kinetic energy 50% Cs, 23% I and 19% F), 0.44 from that at 63 cm⁻¹ (44% F, 40% Cs and 17% I) and 0.38 from that at 51 cm⁻¹ (37% Cs, 34% I and 21% F). The polar vibrations' mean frequency, weighted by what each adds and taken over inverse squares, is 74 cm⁻¹.", "The lowest optical vibration's kinetic energy is 40% I, 32% Cs and 24% F, and the highest one's 88% O and 11% I.", "The lowest frequency is too near zero to tell whether the crystal would distort, since for such a vibration a real one under 20 cm⁻¹ can't be told from an imaginary one.", "The structure's symmetry forbids piezoelectricity."]}, "run_times": {"this_property": ["r²SCAN DFPT Γ-point phonons, permittivity and Born charges with their ground state (28 atoms, 18 k-points, further k-points of its own for the field's response): 79 s on 16 vCPUs (Intel Xeon)."]}}